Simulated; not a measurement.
{"formula": "Ba3Mg2In4", "space_group": "C2/m", "property": "electric field gradients and quadrupole couplings", "method": {"name": "r²SCAN", "program": "dft", "known_error": "In our tests on 74 crystals, 83 quadrupole couplings of various elements lay typically 10% from the measured ones, and within 25% four times in five, though small ones can be far off."}, "notes": ["The gradients are for atoms at rest. Vzz is the tensor's principal value of largest size. A coupling is the size of eQVzz/h, for the isotope's tabulated quadrupole moment Q (Stone, IAEA, INDC(NDS)-0833, 2021). A site's number counts its element's sites in the structure's order.", "Spin–orbit coupling is left out, which can move the gradients at and beside In. In our tests it moved some heavy elements' by next to nothing, and Bi's in Bi₂Se₃ by over half."], "caution": "Some of these results are doubtful; see the notes after them.", "values": {"sites": {"Ba1": {"Vzz_1e21_V_per_m2": -6.86, "asymmetry": 0.08, "isotope": "137Ba", "quadrupole_coupling_size_MHz": 39.2, "highest_NQR_line_MHz": 19.6}, "Ba2": {"Vzz_1e21_V_per_m2": 6.78, "asymmetry": 0.27, "isotope": "137Ba", "quadrupole_coupling_size_MHz": 38.7, "highest_NQR_line_MHz": 19.6}, "Mg": {"Vzz_1e21_V_per_m2": 0.86, "asymmetry": 0.53, "isotope": "25Mg", "quadrupole_coupling_size_MHz": 4.15, "highest_NQR_line_MHz": 1.19}, "In1": {"Vzz_1e21_V_per_m2": -9.47, "asymmetry": 0.91, "Vzz_axis": "along b", "isotope": "115In", "quadrupole_coupling_size_MHz": 177, "highest_NQR_line_MHz": 27.4}, "In2": {"Vzz_1e21_V_per_m2": 6.32, "asymmetry": 0.68, "Vzz_axis": "at 85° to its shortest bond (to Mg)", "isotope": "115In", "quadrupole_coupling_size_MHz": 118, "highest_NQR_line_MHz": 18.9}}}, "structure": {"cell": {"a": 12.662, "b": 5.148, "c": 10.035, "beta": 106.78}, "sites": [["Ba", "2a", 0, 0, 0], ["Ba", "4i", 0.3653, 0, 0.312], ["Mg", "4i", 0.3286, 0, 0.6603], ["In", "4i", 0.0891, 0, 0.4196], ["In", "4i", 0.2718, 0, 0.9324]], "relaxed_in": "r²SCAN", "starting_structure": "a calculated one from the Alexandria database"}, "ground_state": {"method": "r²SCAN", "program": "dft", "energy_above_hull_meV_per_atom": 51, "magnetic_order": "none"}, "notes_on_the_results": {"notes": ["By Löwdin's projections, In1's p orbital along the axis of Vzz holds 1.01 electrons, and the two across it 0.82 each on average; In2's p orbital along the axis of Vzz holds 0.78 electrons, and the two across it 0.81 each on average. These counts move charge from anions to cations, so they compare only between sites with like neighbours, and to about 0.03 electron. In our tests an imbalance of under 0.2 electron followed the gradient poorly.", "At Ba1, Ba2 and Mg, a coarser mesh of k-points may change the gradient by up to a quarter, or by 0.04 × 10²¹ V/m² where it is small.", "Where the asymmetry is near 1, Vzz's sign and axis say little."]}, "run_times": {"this_property": ["r²SCAN single point with electric field gradients, 2 runs (9 atoms): 17 s (675 k-points) and 38 s (1,512 k-points) on 16 vCPUs (AMD EPYC).", "r²SCAN single point (9 atoms, 300 k-points): 15 s on 16 vCPUs (AMD EPYC).", "Together these used 19 vCPU-minutes."]}}